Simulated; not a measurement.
{"formula": "NaV3O6(SO4)2", "space_group": "R32", "property": "spin–orbit splittings at the band edges", "method": {"name": "r²SCAN with spin–orbit coupling", "program": "dft", "known_error": "In our tests on 11 semiconductors with no atom heavier than tellurium, r²SCAN's split-off energies were typically 5% under the measured ones (in Carrier and Wei, arXiv:cond-mat/0403409), while its gaps are usually too narrow, and its spin splittings have had only one test against measurement (Sakano et al., arXiv:1205.3005)."}, "notes": ["The bands, and so the gap, were made self-consistent with spin–orbit coupling, with no atom moved.", "Coordinates of k are in the reciprocal axes of the conventional cell.", "The remaining notes are on the crystal's structure and ground state.", "In our tests on thirteen oxides of pentavalent V, the gap in r²SCAN was from 13% narrower than the measured one to 30% wider, and more often wider."], "structure": {"cell": {"a": 6.954, "c": 17.558}, "sites": [["Na", "3a", 0, 0, 0], ["V", "9e", 0.4522, 0, 0.5], ["S", "6c", 0, 0, 0.3038], ["O", "6c", 0, 0, 0.3844], ["O", "18f", 0.0823, 0.5424, 0.8109], ["O", "18f", 0.1, 0.5444, 0.3942]], "relaxed_in": "r²SCAN", "starting_structure": "a calculated one from the Materials Project"}, "values": {"r²SCAN_gap_without_the_coupling_eV": 2.25, "r²SCAN_gap_with_the_coupling_eV": 2.25, "valence_top_at": "near k = (0.33, 0.33, 0)", "conduction_bottom_at": "near k = (0.03, 0, 1.49)", "valence_spin_splitting_meV": 0, "conduction_spin_splitting_meV": 1, "conduction_spin_splitting_coefficient_α_eV_Å": "under 0.05"}, "ground_state": {"method": "r²SCAN", "program": "dft", "energy_above_hull_meV_per_atom": 43, "magnetic_order": "none"}, "notes_on_the_results": {"notes": ["Without the coupling, the conduction edge at the zone-boundary point k = (0, 0, 1.5) has three levels within 181 meV. With it, the second pair of levels there lies 174 meV higher than the first, and the third 191 meV higher. The closest fit to one threefold level has a split-off energy of 27 meV. That doesn't count as a value, since unrelated levels can fit so small an energy by chance.", "Without the coupling, the valence edge isn't a threefold level that lies clear of the other bands, so it gets no split-off energy.", "Spins at the valence edge: the band's two branches lie within 1 meV of each other. The edge is a valley away from the k-points at which time reversal makes them meet, so it has no linear coefficient.", "Spins at the conduction edge: the band's two branches lie 1.3 meV apart. The edge lies 0.029 Å⁻¹ from the zone-boundary point k = (0, 0, 1.5), where time reversal makes them meet, and under 1 meV lower than the band there. Near that point they have no splitting that is linear in k, or one with a coefficient under 0.05 eV Å. The fit gives about 0.021, which is too small to be resolved here."]}, "run_times": {"this_property": ["r²SCAN+SOC single point with band energies (20 atoms, 50 k-points, with a search for the band edges over many further k-points): 19 s on 16 vCPUs (AMD EPYC)."]}}